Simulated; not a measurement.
{"formula": "Ca3ZnIn", "space_group": "Cmcm", "property": "plasma frequency and Fermi velocity", "method": {"name": "r²SCAN", "program": "The DFT code and BoltzTraP2 26.3.1", "known_error": "In our tests on 28 metals, its plasma frequencies missed the measured ones by 13% in the median and were mostly too high, most of all in the magnets Fe and FeSn, at 1.7 and 2.6 times the measured."}, "notes": ["BoltzTraP2 interpolated the bands from 16434 irreducible k-points. The sums over the Fermi surface are at 300 K, without spin–orbit coupling. The plasma frequency is Drude's, unscreened. All electrons are taken to have one mean free path λ, which isn't calculated. Correlations that make electrons heavier are left out."], "structure": {"cell": {"a": 5.37, "b": 20.611, "c": 5.375}, "sites": [["Ca", "4c", 0, 0.0722, 0.25], ["Ca", "4c", 0, 0.2496, 0.25], ["Ca", "4c", 0, 0.4269, 0.25], ["Zn", "4c", 0, 0.6575, 0.25], ["In", "4c", 0, 0.8412, 0.25]], "relaxed_in": "r²SCAN", "starting_structure": "a calculated one from the Alexandria database"}, "values": {"plasma_frequency_eV": 3.6, "rms_fermi_velocity_1e5_m_per_s": 4.92, "resistivity_times_mean_free_path_1e-16_ohm_m2": 19.9, "lowest_plasma_frequency_eV": 3.55, "highest_plasma_frequency_eV": 3.66, "resistivity_times_mean_free_path_along_best_axis_1e-16_ohm_m2": 19.2, "resistivity_times_mean_free_path_along_worst_axis_1e-16_ohm_m2": 20.8}, "ground_state": {"method": "r²SCAN", "program": "dft", "energy_above_hull_meV_per_atom": 54, "magnetic_order": "none"}, "notes_on_the_results": {"notes": ["The plasma frequency is 3.66 eV along b, 3.59 along c and 3.55 along a, with a root mean square of 3.60. On their own k-mesh, these sums have 0.61 states per eV and atom at the Fermi level.", "The resistivity times λ is 19.2 × 10⁻¹⁶ Ω m² along b, 19.7 along c and 20.8 along a, with a harmonic mean of 19.9."]}, "run_times": {"this_property": ["r²SCAN single point with band energies, 21 runs (10 atoms, 160 k-points): from 10 s (bands at 56 k-points) to 64 s (bands at 2,348 k-points) on 16 vCPUs (AMD EPYC), summing to 13 min.", "BoltzTraP2, band interpolation and Boltzmann transport, 5 runs (10 atoms): from 4 s (8 bands, 56 irreducible k-points) to 34 s (9 bands, 2,169 irreducible k-points) on 4 vCPUs (AMD EPYC), summing to 60 s.", "BoltzTraP2, band interpolation and Boltzmann transport, 2 runs (10 atoms, 9 bands): 2.6 min (5,850 irreducible k-points) and 25 min (16,434 irreducible k-points) on 32 vCPUs (AMD EPYC).", "Together these used 18 vCPU-hours."]}}